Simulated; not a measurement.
{"formula": "Ba2NiPdZn6", "space_group": "Fm-3m", "property": "relaxed structure and formation energy", "method": {"name": "r²SCAN", "program": "dft", "known_error": "On alloys and other crystals with few anions or none in our tests, it missed measured formation enthalpies by 0.05 eV per atom and volumes by 1.5% on average. Its competing phases and elements may have used any of our builds. Put on one zero, their energies agreed within 0.13 meV per atom in nine of ten, but about one magnetic run in fifty ended in another state."}, "notes": ["A learned potential took the relaxation's first steps, and DFT finished it. No distortion of lower symmetry was looked for, except any that an order of spins or orbitals brings, so the crystal may be unstable against one.", "The hull is built from a list of measured and predicted phases of these elements, in the same method. Most of those were relaxed by a learned potential and then loosely by DFT, which in a few left the potential's cell as it was.", "In our tests the cohesive energies of 22 transition metals missed by 0.4 eV per atom on average, and a compound carries its elements' errors in proportion.", "The states at the Fermi level are averaged over about 0.1 eV.", "Our list of phases has no other structure of this formula, so none was compared."], "structure": {"cell": {"a": 9.607}, "sites": [["Ba", "8c", 0.25, 0.25, 0.25], ["Ni", "4a", 0, 0, 0], ["Pd", "4b", 0.5, 0.5, 0.5], ["Zn", "24e", 0.242, 0, 0]], "relaxed_in": "r²SCAN", "before_relaxation": {"source": "a calculated one from the Alexandria database", "space_group": "Fm-3m", "cell": {"a": 9.741}, "sites": [["Ba", "8c", 0.25, 0.25, 0.25], ["Ni", "4a", 0, 0, 0], ["Pd", "4b", 0.5, 0.5, 0.5], ["Zn", "24e", 0.2423, 0, 0]]}}, "values": {"formation_energy_eV_per_atom": -0.286, "energy_above_hull_meV_per_atom": 57, "cohesive_energy_eV_per_atom": 2.45, "band_gap_eV": 0.0, "states_at_fermi_level_per_eV_per_atom": 0.33, "unenhanced_sommerfeld_coefficient_mJ_per_K2_per_mol_of_atoms": 0.77, "density_g_per_cm3": 6.23, "volume_Å3_per_atom": 22.17, "magnetic_order": "none", "dimensions_of_bonding": 3, "is_polar": false, "nearest_neighbours_Å": {"Ni–Zn": 2.32, "Pd–Zn": 2.48, "Ba–Zn": 3.4}, "neighbours": {"Ba": "12 Zn at 3.40 Å [cuboctahedron]", "Ni": "6 Zn at 2.32 Å [octahedron]", "Pd": "6 Zn at 2.48 Å [octahedron]", "Zn": "1 Ni at 2.32 Å, 1 Pd at 2.48 Å (Ni–Zn–Pd 180°), 4 Zn at 3.29 Å and 4 Ba at 3.40 Å"}, "lowest_mixture_of_other_formulas": [{"formula": "BaZn5", "space_group": "Cmcm", "share_of_atoms": 0.48, "formation_energy_eV_per_atom": -0.26, "structure_is_from": "the Materials Project"}, {"formula": "BaPdZn", "space_group": "P6_3/mmc", "share_of_atoms": 0.24, "formation_energy_eV_per_atom": -0.546, "structure_is_from": "OQMD"}, {"formula": "NiZn", "space_group": "P4/mmm", "share_of_atoms": 0.2, "formation_energy_eV_per_atom": -0.254, "structure_is_from": "the Materials Project"}, {"formula": "Ba2PdZn", "space_group": "R3m", "share_of_atoms": 0.08, "formation_energy_eV_per_atom": -0.456, "structure_is_from": "OQMD"}], "energy_above_that_mixture_meV_per_atom": 57}, "notes_on_the_results": {"notes": ["The formation energy is relative to bcc Ba, ferromagnetic fcc Ni, fcc Pd (ferromagnetic in r²SCAN, unlike the real metal; the moments lower that metal by about 10 meV per Pd atom) and hcp Zn.", "No lower state came from starting with parallel spins."]}, "run_times": {"relaxation_and_ground_state": ["The learned potential PET-OMat, first guess at the structure, which DFT may not use (10 atoms): 12 s on 4 vCPUs (AMD EPYC).", "r²SCAN single point, 5 runs (10 atoms): from 8 s (6×6×6 k-mesh, light settings) to 13 s (4×4×4 k-mesh, spin-polarised) on 4 vCPUs (AMD EPYC), summing to 54 s.", "r²SCAN relaxation (10 atoms, 6×6×6 k-mesh, 4 steps): 15 s on 4 vCPUs (AMD EPYC).", "r²SCAN single point with band energies (10 atoms, 6×6×6 k-mesh, bands at 45 k-points): 17 s on 4 vCPUs (AMD EPYC).", "Together these used 6.5 vCPU-minutes."]}}